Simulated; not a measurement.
{"formula": "RbIBr", "space_group": "I4/mmm", "property": "spin–orbit splittings at the band edges", "method": {"name": "r²SCAN with spin–orbit coupling", "program": "dft", "known_error": "In our tests on 11 semiconductors with no atom heavier than tellurium, r²SCAN's split-off energies were typically 5% under the measured ones (in Carrier and Wei, arXiv:cond-mat/0403409), while its gaps are usually too narrow, and its spin splittings have had only one test against measurement (Sakano et al., arXiv:1205.3005)."}, "notes": ["The bands, and so the gap, were made self-consistent with spin–orbit coupling, with no atom moved.", "The crystal has an inversion, which with time reversal keeps every level twofold, so no band's spins are split.", "Coordinates of k are in the reciprocal axes of the conventional cell.", "The remaining notes are on the crystal's structure and ground state.", "The gap of a halide in r²SCAN+rVV10 is typically 25 to 35% too narrow, by our tests.", "With spin–orbit coupling a gap in r²SCAN+rVV10 is usually too narrow, so it needn't be nearer the real one than the gap without."], "caution": "The crystal's structure or ground state is in some doubt; see the notes after the results.", "values": {"r²SCAN_gap_without_the_coupling_eV": 2.16, "r²SCAN_gap_with_the_coupling_eV": 1.93, "valence_top_at": "zone-boundary point k = (0, 0, 1)", "conduction_bottom_at": "zone-boundary point k = (0, 0, 1)", "valence_spin_splitting_meV": 0, "valence_spin_splitting_coefficient_α_eV_Å": 0, "conduction_spin_splitting_meV": 0, "conduction_spin_splitting_coefficient_α_eV_Å": 0}, "structure": {"cell": {"a": 4.667, "c": 23.324}, "sites": [["Rb", "4e", 0, 0, 0.1581], ["I", "4e", 0, 0, 0.4396], ["Br", "4e", 0, 0, 0.3061]], "relaxed_in": "r²SCAN+rVV10", "starting_structure": "a calculated one, made by putting other elements into a structure from the Materials Project or the Crystallography Open Database and relaxing it with the learned potential PET-OMat"}, "ground_state": {"method": "r²SCAN+rVV10", "program": "dft", "energy_above_hull_meV_per_atom": 21, "magnetic_order": "none"}, "notes_on_the_results": {"notes": ["Without the coupling, neither edge is a threefold level that lies clear of the other bands, so no split-off energy is given.", "The remaining notes are on the crystal's structure and ground state.", "Learned potentials relaxed some other structures of this formula and put them higher, and DFT didn't calculate them, so one may still be lower."]}, "run_times": {"this_property": ["r²SCAN single point, 2 runs (6 atoms): 8 s (49 k-points) and 10 s (144 k-points) on 4 vCPUs (Intel Xeon).", "r²SCAN single point with band energies, 2 runs (6 atoms, 49 k-points): 11 s (bands at 29 k-points) and 17 s (bands at 50 k-points) on 4 vCPUs (Intel Xeon).", "r²SCAN+SOC single point with band energies (6 atoms, 49 k-points, with a search for the band edges over many further k-points): 10 s on 16 vCPUs (Intel Xeon).", "Together these used 5.7 vCPU-minutes."]}}